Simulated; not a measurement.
{"formula": "Cr2O3", "space_group": "Pbcn", "property": "magnetic ordering temperature, exchange couplings and magnons", "method": {"name": "r²SCAN+U (U = 1 eV on Cr) fit to collinear orders' energies, with a classical Monte Carlo", "program": "The DFT code and UppASD 6.0.2", "known_error": "On oxides and fluorides with a U it was mostly too low, and came within a quarter of the measured ordering temperature for 7 of 9 in our first test but only 1 of 11 in a second, where it gave 0.1 to 2 times the measured one, and it was far too high for a ferromagnetic iodide."}, "notes": ["The couplings are from the energies of collinear orders, with the relaxed crystal held. 23 runs were made, in cells of up to 40 atoms. The k-meshes have 32 to 72 points.", "The magnons are from linear spin-wave theory without anisotropy.", "The Curie–Weiss temperature is much rougher than an ordering temperature, and can have the wrong sign where couplings compete.", "A coupling's neighbours are the number of such pairs that an atom of its first site has, on average.", "With the same couplings, quantum spins S would have mean-field and Curie–Weiss temperatures (S + 1)/S times as large as these classical ones.", "With a U the couplings and magnons may still be too strong. Classical spins order too low, which can hide that in the temperature.", "The remaining notes are on the crystal's structure and ground state.", "In our tests on oxides, the gap in r²SCAN with a U missed measured ones by 0.5 eV on average, and was about as often too wide as too narrow.", "r²SCAN+U can choose the wrong magnetic order, or give one to a crystal that really has none."], "caution": "Some of these results are doubtful; see the notes after them.", "structure": {"cell": {"a": 7.188, "b": 5.031, "c": 5.207}, "sites": [["Cr", "8d", 0.1048, 0.2497, 0.0355], ["O", "4c", 0, 0.5524, 0.25], ["O", "8d", 0.152, 0.1083, 0.3952]], "relaxed_in": "r²SCAN+U (U = 1 eV on Cr)", "starting_structure": "a calculated one from the Alexandria database"}, "values": {"neel_temperature_K": 105, "mean_field_temperature_K": 183, "curie_weiss_temperature_K": 0.62, "model_keeps_the_order": true, "magnon_bandwidth_meV": 45, "fastest_magnon_speed_km_per_s": 6.0, "slowest_magnon_speed_km_per_s": 3.5, "mean_spins_with_what_they_induce_μB": {"Cr": 3.0}, "chief_couplings": [{"pair": "Cr–Cr", "distance_Å": 2.69, "neighbours": 1, "spins": "opposed", "J_meV": -22.2}, {"pair": "Cr–Cr", "distance_Å": 2.96, "neighbours": 1, "spins": "opposed", "J_meV": -5.0}, {"pair": "Cr–Cr", "distance_Å": 3.27, "neighbours": 2, "spins": "opposed", "J_meV": -0.27}, {"pair": "Cr–Cr", "distance_Å": 3.34, "neighbours": 1, "spins": "opposed", "J_meV": 2.2}, {"pair": "Cr–Cr", "distance_Å": 3.34, "neighbours": 2, "spins": "opposed", "J_meV": 1.5}, {"pair": "Cr–Cr", "distance_Å": 3.62, "neighbours": 2, "spins": "parallel", "J_meV": 4.6}, {"pair": "Cr–Cr", "distance_Å": 3.62, "neighbours": 2, "spins": "parallel", "J_meV": 3.9}, {"pair": "Cr–Cr", "distance_Å": 3.62, "neighbours": 2, "spins": "parallel", "J_meV": 3.2}, {"pair": "Cr–Cr", "distance_Å": 4.92, "neighbours": 2, "spins": "parallel", "J_meV": 0.15}, {"pair": "Cr–Cr", "distance_Å": 5.66, "neighbours": 1, "spins": "opposed", "J_meV": -1.0}]}, "measured": ["Measured on Cr2O3 (Al2O3 type, R-3c): Curie-Weiss temperature -485 K.", "Measured on Cr2O3 (corundum, R-3c): Néel temperature 307 K.", "Measured on Cr2O3 (corundum, R-3c): Néel temperature 310 K.", "Measured on Cr2O3 (R-3c): Néel temperature 307.5 K (single crystal, crystal No. 1, capacitance dilatometry)."], "ground_state": {"method": "r²SCAN+U", "program": "dft", "energy_above_hull_meV_per_atom": 50, "magnetic_order": "antiferromagnetic"}, "notes_on_the_results": {"notes": ["They are fitted to E = −Σ J e·e over pairs of unit vectors, so a positive J favours parallel spins. There are 16 couplings, out to 5.7 Å, which take in those of longer bonds. Of the couplings, 6 are too small to tell from none, and taken as none. The fit has no separate term for one bond within that reach, at 5.66 Å, so its coupling is either missing or taken in by others. The fit misses the energies by 0.24 meV per spin, where those energies span 44 meV per spin.", "All of one atom's couplings add up to: Cr +47.2 meV. In such a sum each counts as positive where it favours this order. In the model, parallel spins lie 24 meV per spin above this order, with the structure held.", "In the model this order is stable against every small turn, so no spiral, canting or other order lies lower.", "The remaining notes are on the crystal's structure and ground state.", "The crystal lies 50 meV per atom above another structure of this formula, a measured one (COD 9015000) in space group R-3c."]}, "run_times": {"this_property": ["r²SCAN+U single point, 8 runs (20 atoms, 72 k-points, spin-polarised): 14 to 28 s each on 4 vCPUs (AMD EPYC), summing to 3.1 min.", "r²SCAN+U single point, 15 runs (40 atoms, spin-polarised): from 10 s to 21 s (both of those: 32 k-points) on 16 vCPUs (AMD EPYC), summing to 3.6 min.", "UppASD, classical Heisenberg Monte Carlo temperature scan with the model's ground state and spin waves (8 spins and 64 couplings per cell, supercells of some thousands of spins): 26 s on 16 vCPUs (AMD EPYC).", "Together these used 76 vCPU-minutes."]}}